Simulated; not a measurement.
{"formula": "Rh6Zn2B", "space_group": "Fm-3m", "property": "plasma frequency and Fermi velocity", "method": {"name": "r²SCAN", "program": "The DFT code and BoltzTraP2 26.3.1", "known_error": "In our tests on 28 metals, its plasma frequencies missed the measured ones by 13% in the median and were mostly too high, most of all in the magnets Fe and FeSn, at 1.7 and 2.6 times the measured."}, "notes": ["BoltzTraP2 interpolated the bands from 969 irreducible k-points. The sums over the Fermi surface are at 300 K, without spin–orbit coupling. The plasma frequency is Drude's, unscreened. All electrons are taken to have one mean free path λ, which isn't calculated. Correlations that make electrons heavier are left out."], "structure": {"cell": {"a": 7.809}, "sites": [["Rh", "24e", 0.259, 0, 0], ["Zn", "8c", 0.25, 0.25, 0.25], ["B", "4a", 0, 0, 0]], "relaxed_in": "r²SCAN", "starting_structure": "a calculated one from the Alexandria database"}, "values": {"plasma_frequency_eV": 5.04, "rms_fermi_velocity_1e5_m_per_s": 4.23, "resistivity_times_mean_free_path_1e-16_ohm_m2": 8.92}, "ground_state": {"method": "r²SCAN", "program": "dft", "energy_above_hull_meV_per_atom": 63, "magnetic_order": "none"}, "notes_on_the_results": {"notes": ["On their own k-mesh, these sums have 0.72 states per eV and atom at the Fermi level."]}, "run_times": {"this_property": ["r²SCAN single point with band energies, 3 runs (9 atoms, 7×7×7 k-mesh): from 7 s (bands at 35 k-points) to 12 s (bands at 165 k-points) on 4 vCPUs (AMD EPYC), summing to 28 s.", "r²SCAN single point with band energies, 6 runs (9 atoms, 7×7×7 k-mesh): from 9 s (bands at 413 k-points) to 13 s (bands at 969 k-points) on 16 vCPUs, summing to 66 s.", "BoltzTraP2, band interpolation and Boltzmann transport, 5 runs (9 atoms, 9 bands): from 6 s (35 irreducible k-points) to 21 s (969 irreducible k-points) on 4 vCPUs (AMD EPYC), summing to 51 s.", "Together these used 23 vCPU-minutes."]}}